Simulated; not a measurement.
{"formula": "GdTaO4", "space_group": "C2/c", "property": "a calculation that gave no result", "of": {"calculation": "a search for hops in a learned potential", "settings": {"ion": "Gd", "by": "interstitial"}}, "method": {"name": "a search for hops in a learned potential, for the crystal as relaxed in r²SCAN", "program": "UPET 0.3.1, and the DFT code"}, "notes": ["The remaining notes are on the crystal's structure and ground state.", "In a wide-gap oxide of Ti, V, Nb, Ta, Mo or W, the gap in r²SCAN is typically 0 to 15% below the measured edge of absorption, by our tests.", "r²SCAN can choose the wrong magnetic order, or give one to a crystal that really has none."], "structure": {"cell": {"a": 7.053, "b": 11.089, "c": 5.087, "beta": 130.35}, "sites": [["Gd", "4e", 0, 0.1317, 0.25], ["Ta", "4e", 0, 0.6006, 0.25], ["O", "8f", 0.1547, 0.2916, 0.6608], ["O", "8f", 0.2394, 0.4685, 0.2074]], "relaxed_in": "r²SCAN", "starting_structure": "a calculated one from the Materials Project"}, "ground_state": {"method": "r²SCAN", "program": "dft", "energy_above_hull_meV_per_atom": 0, "magnetic_order": "antiferromagnetic"}, "notes_on_the_results": {"notes": ["No barrier is given for interstitial Gd, since the search in the learned potential failed to reach the saddle of a hop that may decide the barrier. So DFT had no sound path to calculate. The search ran in the learned potential PET-OMat, in a supercell of 72 atoms that repeats every 10.2 Å, with the crystal's lattice held. The interstitial and its saddles were then relaxed again in a cell of 288 atoms (15.1 Å), whose energies are given. The potential has no notion of charge. The interstitial is at (0.50, 0.35, 0.25), with 6 O at 2.24 to 2.38 Å, 2 more O at 2.84 Å and 3 Ta at 2.94 to 3.07 Å. Energies are counted from the interstitial's lowest form. The lowest hops are one of 5.40 Å along [101], with its saddle at 0.16 eV (5.13 in the smaller cell); one in which 2 atoms move together, by 2.56 and 2.54 Å, at 0.84 eV (1.23 in the smaller cell); one of 3.53 Å, at 2.45 eV (2.08 in the smaller cell); one in which 2 atoms move together, by 3.08 and 2.54 Å, at 4.03 eV; one of 4.11 Å, at 4.22 eV in the smaller cell. A saddle that is given only for the smaller cell couldn't be followed into the larger. Of 9 candidate hops, 6 were followed to a saddle, and 1 of those proved to be several hops in a row. As the potential relaxes them, without DFT, the hops that it followed to a saddle cross the crystal along [101] at 0.16 eV, which fails a check and may be far off. That figure doesn't count as a value. Halfway along, and roughly relaxed by the potential in the smaller cell, one hop whose saddle wasn't reached lies at 0.39 eV. The search broke down there, so that is no result. Its band had its highest image at 4.15 eV when given up, which is no result either. Every barrier, place, length and energy here, but the perfect crystal's, comes from structures that the learned potential relaxed and DFT didn't. Fixed settings of the search for hops, unless a run says otherwise: BFGS relaxes the defect's forms to 0.015 eV/Å or for 150 steps, whichever comes first. Each hop is first relaxed halfway along, in up to 5 of the roomiest ways past the atoms in between. Only hops that may bear on a barrier, and a few more, get a band, by one of those ways. Another way gets one only if its middle lies below that band's top, so a lower way can be missed. A band starts with 5 to 9 images between its ends, and has springs of 1 eV/Å² and the improved tangent. FIRE moves it to 0.3 eV/Å or for 25 steps, and then, with its top image climbing and looser limits for the others, to 0.04 eV/Å or for 80 steps. A band that passes a resting place is split there. A top image that hasn't settled is then moved on its own, by BFGS. A hop is given up if its ends relax to other places, if over 0.12 eV/Å is left on its top image, or if an atom jumps over 2.2 Å between images. In a larger cell BFGS relaxes each form and saddle to 0.01 eV/Å or for 110 steps, with a saddle kept from moving along its band. Any band still running 120 minutes into the search is stopped, and so is any relaxation at 180 minutes. Within one search, any second potential only recalculates the energies, with no atom moved, and its figures aren't given here."]}, "run_times": {"this_calculation": ["The learned potential PET-OMat, relaxations and nudged elastic bands for an interstitial's hops, then single points of the smaller cell in MACE-MPA-0 (73 atoms, at least 6 paths, minima and saddles relaxed again with 289 atoms): 24 min on 16 vCPUs (AMD EPYC)."]}}